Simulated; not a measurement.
{"formula": "MnMoO4", "space_group": "P2/c", "property": "relaxed structure and ground state", "method": {"name": "r²SCAN+D4", "program": "dft", "in_general": "The crystal is relaxed with density functional theory in a plane-wave PAW code, using r²SCAN+D4, with spin. That is r²SCAN, a meta-GGA functional, with the D4 correction for dispersion forces. DFT starts from a learned potential's guess (PET-MAD or PET-OMat) where that lies near the starting structure, and from the starting structure too where the guess goes far. A few collinear magnetic orders are tried wherever a moment survives, and the relaxation keeps the starting symmetry unless such an order lowers it. All this is at 0 K, for perfectly ordered crystals, without zero-point energy, spin–orbit coupling or a Hubbard U. D4 adds an attraction between pairs of atoms, whose strength goes by their elements, their numbers of neighbours and their estimated charges, and a term for triples. For many elements the pairs' strength can change abruptly with the number of neighbours, which put steps of up to 40 meV per atom in the energies of their measured crystals as we scaled the cells. Such steps turned up with Be, Na, Mg, K, Ca, Cr, Mn, Fe, Co, Ni, Rb, Sr, Tc, Ru, Pd, In, Sn, Cs, Ba, Eu, Re, Os, Tl and Pb, though seldom with some of them. Smaller ones, of up to about 7 meV per atom, also turned up with some of the other elements, most often Mo and W.", "caveats": ["This is the dense wolframite form. The usual form is in C2/m, and is calculated apart."]}, "notes": ["The dispersion term of r²SCAN+D4 can change abruptly with an atom's number of neighbours. As we scaled measured crystals' cells, this put steps of up to 36 meV per atom in the energies of some with Mn. We didn't check this crystal or its elements' references for such a step. One could make its cell and energy wrong."], "values": {"volume_Å3_per_atom": 11.07, "density_g_per_cm3": 5.37, "formation_energy_eV_per_atom": -2.209, "band_gap_eV": 1.17, "least_direct_gap_eV": 1.24, "magnetic_order": "antiferromagnetic", "net_spin_moment_μB_per_formula_unit": 0.0, "largest_atomic_spin_moment_μB": 3.94}, "structure": {"cell": {"a": 4.723, "b": 5.701, "c": 4.933, "beta": 90.55}, "sites": [["Mn", "2e", 0, 0.1823, 0.25], ["Mo", "2f", 0.5, 0.6861, 0.25], ["O", "4g", 0.2439, 0.1216, 0.5983], ["O", "4g", 0.2828, 0.3946, 0.0572]], "relaxed_in": "r²SCAN+D4", "starting_structure": "a calculated one from the Materials Project", "before_relaxation": {"space_group": "P2/c", "cell": {"a": 4.749, "b": 5.729, "c": 4.951, "beta": 90.59}, "sites": [["Mn", "2e", 0, 0.182, 0.25], ["Mo", "2f", 0.5, 0.6852, 0.25], ["O", "4g", 0.2451, 0.1232, 0.6006], ["O", "4g", 0.2846, 0.3942, 0.0577]]}}, "notes_on_the_results": {"notes": ["Relaxed MnMoO₄: space group P2/c, 12 atoms in the primitive cell, 11.07 Å³ per atom, 5.37 g/cm³", "Neighbours: Mn has 6 O (2 at 2.04, 2 at 2.09 and 2 at 2.21 Å) [MnO₆ octahedron, angles 77 to 107°]. Mo has 6 O (2 at 1.79, 2 at 1.89 and 2 at 2.17 Å) [MoO₆ octahedron, uneven bonds, angles 74 to 105°]. O1 has 1 Mo at 1.79 Å and 2 Mn at 2.09 and 2.21 Å. O2 has 2 Mo at 1.89 and 2.17 Å and 1 Mn at 2.04 Å. The shortest Mn–Mn distance is 3.23 Å, Mo–Mo 3.25 Å and Mn–Mo 3.48 Å.", "Formation energy: −2.209 eV per atom, from antiferromagnetic δ-Mn (space group Im-3m, not its usual form), bcc Mo (space group Im-3m) and O₂ molecules.", "Magnetism: antiferromagnetic, with no net moment. Spins are parallel out to 4.38 Å, and opposed in all of the Mn–Mn pairs at 4.72 Å and in none at 4.93 Å. The spins form alternating (100) layers, 4.7 Å apart. The moments within atomic spheres, whose radii are about 0.4 of each atom's shortest bond and so grow with it, are Mn ±3.94 μB.", "This is the lowest state found from 14 collinear starts. On the structure relaxed from parallel spins, rougher runs with fewer k-points give the states these energies in meV per Mn, by the share of Mn–Mn pairs that are opposed: this order (none at 3.24 Å, none at 4.37 Å and all at 4.74 Å), −36; none at 3.24 Å, all at 4.37 Å and all at 4.74 Å, −29; half at 3.24 Å, half at 4.37 Å and half at 4.74 Å, −27; half at 3.24 Å, half at 4.37 Å and all at 4.74 Å, −26; all at 3.24 Å, all at 4.37 Å and none at 4.74 Å, −19.4; parallel, 0. With each relaxed and with the full k-points, this state lies 38 meV per Mn below parallel spins. The list leaves out further states, from −24 up.", "Band gap (r²SCAN+D4): 1.17 eV, indirect. The least direct gap is 1.24 eV. That is in the zone of the magnetic cell, which is twice as large as the crystal's primitive cell and folds its bands."]}, "run_times": {"this_calculation": ["r²SCAN+D4 single point, 6 runs (12 atoms, spin-polarised): from 11 s (96 k-points, light settings) to 15 s (90 k-points, light settings) on 4 vCPUs (Intel Xeon), summing to 74 s.", "r²SCAN+D4 single point, 15 runs (spin-polarised): from 6 s to 15 s (both of those: 24 atoms, 45 k-points, light settings) on 16 vCPUs, summing to 2.4 min.", "r²SCAN+D4 relaxation, 3 runs (spin-polarised): from 6 s (12 atoms, 150 k-points, 2 steps) to 11 s (24 atoms, 36 k-points, 6 steps) on 16 vCPUs, summing to 28 s.", "r²SCAN+D4 single point with band energies, 4 runs (24 atoms, 144 k-points, spin-polarised): from 13 s (bands at 10 k-points) to 2.5 min (bands at 51 k-points) on 16 vCPUs, summing to 3.5 min.", "Together these used 1.8 vCPU-hours."]}}